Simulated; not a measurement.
{"title": "A matched pair for the selective deposition of HfO₂: HfCp₂Me₂, with aniline as the inhibitor, on Cu(111) and on SiO₂", "precursor": "HfCp₂Me₂ [bis(cyclopentadienyl)dimethylhafnium]", "inhibitor": "aniline", "co-reactant": "H₂O [water]", "series": ["Selective deposition: each precursor, after aniline, on two surfaces. The first is bare Cu(111), and the second is amorphous SiO₂ with 4.1 OH per nm²", "Selective deposition: HfCp₂Me₂ [bis(cyclopentadienyl)dimethylhafnium], after each inhibitor, on two surfaces. The first is bare Cu(111), and the second is amorphous SiO₂ with 4.1 OH per nm²"], "method": "Plane-wave PAW DFT, on periodic slabs. Learned potentials quenched any glass and proposed the poses and paths, and r²SCAN+rVV10 refined the lowest, so it gives the structures, bond lengths and charges. The other functionals' energies are single points on those structures, with hybrids only where the slab has a gap. A lower pose or path may exist, and only a few sorts of first reaction were searched. On a layer those were up to three sorts at what is left of the surface, and one attack on the inhibitor.", "known_errors": "Such calculations failed our test of whether they predict a measured selectivity. A kinetic rule, which we fixed beforehand, turned their energies into a call of growth on one surface, on the other, or with no selectivity. It was right for 22 of 50 published cases (44%), where always saying “no selectivity” is right for 25. Of the 25 selective cases it got 6 and had 3 backwards, and it called 9 of the other 25 selective. Where all the functionals agreed it was right for 19 of 38. On 24 further cases it got 11, as does that same guess. This tests the slabs, the energies and that rule together, and says nothing of any one energy's accuracy. The simpler comparisons of rates that are given here weren't tested themselves, and neither they nor the methods' agreement should be read as a forecast of whether or where a film grows. Each surface is one small, ideal patch, which is taken to stay as it is. A rate is that of the most reactive site that was found, however scarce, so a face with few such sites can seem as reactive as one with many. Steps, grain boundaries, dirt, later reactions, the precursor's decomposition in the gas and the growth of nuclei are left out, so a ratio of first steps' rates isn't a film's selectivity. This method's transition states missed our check against measurements: r²SCAN+rVV10 put 18 of 19, mostly of small molecules on silicon and metals, lower against the gas than experiments do, and was off by 0.38 eV on average (76% of their mean size, or 3.7 decades in a rate at 250 °C), and rev-vdW-DF2 by 0.30 eV (59%). A second check judged r²SCAN+rVV10's mean errors by pass marks that we fixed beforehand. Its measurements are mostly of small molecules, and its desorptions mostly of weakly bound ones, near 200 K. The 55 free-energy barriers to desorption from metals were 22% off, mostly too high, which passes, but is no better than guessing one value for all (rev-vdW-DF2 was 30% off, mostly too low, and misses). Without Au and Ag r²SCAN+rVV10's error is 32%, which would miss. The 31 on bare oxides and graphite were 18% off, which passes (rev-vdW-DF2 was 29% off, and misses). The 20 prefactors of desorption were 1.5 decades off, mostly too high, which only just passes, but is no better than guessing one value for all. The 16 free-energy barriers to a first reaction on metals were 26% off, mostly too low, which misses (rev-vdW-DF2 was 26% off, mostly too low, and misses). The 14 free-energy barriers to a layer's decomposition on metals were 51% off, mostly too high, which misses, and is no better than guessing one value for all (rev-vdW-DF2 was 50% off, and misses). The worst was four times too high, in a perfect layer that left its fragments no free site, and 3 more layers gave no value. The 10 chances that a precursor reacts at a collision were 4.2 decades off, too high in 8, which misses, and is no better than guessing one value for all (rev-vdW-DF2 was 4.0 decades off, too high in 8, and misses). About half of those references are our estimates from the dose that saturates a face, whereas the calculation is for its best site. The 12 chances that H₂ or CH₄ reacts at a collision with a metal were 1.6 decades off, too high in 12, which passes (rev-vdW-DF2 was 1.0 decades off, too high in 10, and passes). The 43 full layers' densities were 27% off, which misses. On metals the outcome was right for 42 of 43 molecules that react on heating, and 18 of 27 that leave whole, which misses. Another 5 of its slowest cases hadn't ended. No rate was checked for a precursor of Mo, Ru or Hf, on a native oxide, or for any precursor on a layer. The SiO₂ slab isn't in its lowest form. The values here count from the slab as it was prepared, unless they say otherwise.", "definitions": "Energies are electronic ones, in eV, with no zero-point term. A binding energy, a top and a reaction energy count from the surface and the molecule apart, and are negative where they lie lower. A reaction's top is its highest saddle, or what stands in for one, and its products may lie higher still. Its barrier is that top above the whole molecule's bound state, as it's given. No barrier was searched between that state and the gas or a path's start, so the desorption barrier is taken as the binding's size. A reaction's values are those of the site where its path was followed, and its product may lie lower at another. A table of the fastest reaction's rates takes each method's own fastest at each temperature. But on a layer each reaction's way in from the gas was followed too, and gives the top where it's the harder step. A layer's loss counts from the intact layer, with any co-reactant apart. It's that of one of the better-held molecules, so a weaker one may go sooner, and the last ones later. A method that has no value for it is given r²SCAN+rVV10's in the fates. Those and the uptakes are a freshly dosed layer's, before any co-reactant. A star marks what is bound to the surface, and ·H a molecule or ligand that has taken up a hydrogen.", "rates": {"about": "Rates are by transition-state theory, from each named method's energies on r²SCAN+rVV10's structures, with a value for each temperature. The spread is the range of the methods' logarithms. rev-vdW-DF2 and optB88-vdW are close kin, so their agreement shows little. Gases are ideal, with their translation, rigid rotation, symmetry number and spin. Calculated vibrations are r²SCAN+rVV10's harmonic ones, of the whole molecule and of the surface's light atoms that it engages. A small imaginary one counts as real, and any under 50 cm⁻¹ is raised to that. Estimated vibrations come from a rule of ours, which turns a gas's rigid motions into soft vibrations and is fitted to calculated ones, so their prefactors are only typical ones. On 919 calculated states, most of them outside that fit, it misses the free energy's thermal part by 12% on average (about 13-fold in a rate at 280 °C), and by far more with bulky ligands, so it's shifted to match a like calculated state where there is one. For a bulky precursor that is bonded or reacting on an insulator's layer, that shift instead comes from fits of ours to how tightly its structure is held, made on about 4,000 calculated states. With each face left out in turn, they miss those states' thermal part by 5% on average (about threefold in a rate at 250 °C). They're less sure in the most crowded states, and at a top that is no saddle. On a conductor's layer the same fits are used, and are less sure, since they were made on insulators. They're corrected there by half of their mean miss on the clean face, for that precursor or else for others. Every site is taken to cover 0.2 nm², to match the calculated one, to ignore its neighbours and to trap each molecule that strikes it while it's empty. Desorption follows from that by detailed balance. “At once” marks a constant over kT/h, about 10¹³ s⁻¹, where this theory fails and no spread is given. A reaction's rate is how fast an unreacted site is converted for good, if that were its only reaction. A product can fall back until its by-product leaves, or until a further step uses it up, which is assumed to take a second. Only the time that a site spends unreacted is counted, so a rate can exceed that step's. A layer's group that leaves as a molecule counts as lost only once it's in the gas. An H atom that splits off an arriving molecule on a metal is assumed not to return. The rate includes the wait for a molecule, so it can't exceed the collisions, and methods that all reach that limit may still differ on the barrier. Tunnelling, other conformers and a weakly bound molecule's free gliding are left out, so the spread isn't the whole error. These are single steps on an ideal face, and not rates of growth.", "celsius": [150, 250, 350], "pressures_Pa": {"precursor": 10, "inhibitor": 100, "co-reactant": 100}}, "surfaces": {"Cu(111)": {"is": "bare Cu(111)", "work_function_eV": {"r²SCAN+rVV10": 4.93}}, "SiO₂": {"is": "amorphous SiO₂ with 4.1 OH per nm²", "note": "This is one patch of 1.5 nm² of one glass, whose sites differ from each other and from other patches'. It has strained small rings, and hollows about 5 Å deep.", "slab's_band_edges_from_the_vacuum_eV": {"r²SCAN+rVV10": {"highest_filled": -8.15, "lowest_empty": -1.93}, "HSE06-D3(BJ)": {"highest_filled": -9.09, "lowest_empty": -1.75}}}}, "precursor_on_the_clean_surfaces": {"Cu(111)": {"cell": "0.88 nm², 64 atoms before the gas, 4×4 k-points and 510 eV", "whole_molecule": {"held_by": "no bond or hydrogen bond, going by distances", "shortest_distances_Å": {"its H to the face's Cu": 1.99}, "bader_charge_of_the_bound_molecule_e": 0.03, "binding_energy_eV": {"r²SCAN+rVV10": -0.93, "rev-vdW-DF2": -0.69, "optB88-vdW": -0.87, "spread": "0.24 eV (26%)"}, "vibrations": "calculated", "desorption": {"log10_prefactor_per_second_at_250_C": 17.3, "log10_rate_constant_per_second": {"r²SCAN+rVV10": [7.1, 9.0, 10.4], "rev-vdW-DF2": [9.9, 11.3, 12.3], "optB88-vdW": [7.8, 9.7, 10.9], "spread": [2.8, 2.3, 1.9]}}}, "fastest_reaction_by_r²SCAN+rVV10_at_250_C": {"equation": "HfCp₂Me₂ → C₁₂H₁₅Hf* + H*, by C–H scission", "doubts": ["Some of these results are doubtful; see the notes after them."], "sort": "scission of one of its C–H bonds", "lengths_at_its_top_Å": {"C–H, parting": 1.7}, "bader_charge_of_the_gas's_atoms_at_its_end_e": -0.74, "reaction_energy_eV": {"r²SCAN+rVV10": -0.82, "rev-vdW-DF2": -0.26, "optB88-vdW": -0.34, "spread": "0.56 eV (68%)"}, "vibrations": "calculated", "log10_prefactor_per_second_at_250_C": 12.9, "notes_on_the_results": {"doubts": ["By r²SCAN+rVV10 at 250 °C its H could return within a second, so its rate holds only if that H is carried off.", "Its reaction energy is that of a lower form of the product, to which no way was calculated."]}}, "other_reactions": [{"equation": "HfCp₂Me₂ → HfC₁₁H₁₃* + CH₃*", "doubts": ["Some of these results are doubtful; see the notes after them."], "r²SCAN+rVV10": {"reaction_energy_eV": -0.92}, "notes_on_the_results": {"doubts": ["Its top is a constrained structure, and no saddle.", "At 250 °C its product mostly falls back.", "On its path the molecule comes near its periodic image, so the values include that contact."]}}, {"equation": "HfCp₂Me₂ → Hf(C₅H₅)₂Me* + Me*", "doubts": ["Its top is the highest structure on the lowest way through all that DFT's search calculated, and may be no true saddle.", "Some of these results are doubtful; see the notes after them."], "r²SCAN+rVV10": {"reaction_energy_eV": -0.95}, "notes_on_the_results": {"doubts": ["At 250 °C its product mostly falls back.", "Its top has no imaginary vibration among the atoms that were moved, so it's very flat, or needs more of the face to move."]}}, {"equation": "HfCp₂Me₂ → Hf(C₅H₅)Me₂* + C₅H₅*", "doubts": ["Some of these results are doubtful; see the notes after them."], "r²SCAN+rVV10": {"reaction_energy_eV": -0.96}, "notes_on_the_results": {"doubts": ["At 250 °C its product mostly falls back.", "On its path the molecule comes near its periodic image, so the values include that contact."]}}]}, "SiO₂": {"cell": "1.45 nm², 101 atoms before the gas, 1×1 k-points and 540 eV", "whole_molecule": {"held_by": "no bond or hydrogen bond, going by distances", "shortest_distances_Å": {"its C to the face's H": 2.1}, "bader_charge_of_the_bound_molecule_e": 0.06, "binding_energy_eV": {"r²SCAN+rVV10": -1.2, "rev-vdW-DF2": -1.09, "optB88-vdW": -1.44, "HSE06-D3(BJ)": -1.35, "ωB97M-V": -1.3, "spread": "0.35 eV (29%)"}, "vibrations": "calculated", "desorption": {"log10_prefactor_per_second_at_250_C": 18.1, "log10_rate_constant_per_second": {"r²SCAN+rVV10": [5.3, 7.8, 9.4], "rev-vdW-DF2": [6.6, 8.9, 10.3], "optB88-vdW": [2.4, 5.5, 7.5], "HSE06-D3(BJ)": [3.4, 6.3, 8.2], "ωB97M-V": [4.1, 6.8, 8.6], "spread": [4.2, 3.4, 2.8]}}}, "fastest_reaction_by_r²SCAN+rVV10_at_250_C": {"equation": "O–H* + HfCp₂Me₂ → O–Hf(C₅H₅)₂Me* + CH₄", "doubts": ["Some of these results are doubtful; see the notes after them."], "sort": "exchange of its Me with the face's O–H", "lengths_at_its_top_Å": {"O–H, parting": 1.31, "Hf–C, parting": 2.43, "H–C, forming": 1.32, "Hf–O, forming": 3.58}, "reaction_energy_with_the_by_product_in_the_gas_eV": {"r²SCAN+rVV10": -2.51, "rev-vdW-DF2": -2.42, "optB88-vdW": -2.74, "HSE06-D3(BJ)": -2.58, "ωB97M-V": -2.59, "spread": "0.32 eV (13%)"}, "desorption_barrier_of_the_by_product_eV": {"r²SCAN+rVV10": 0.16, "rev-vdW-DF2": 0.15, "optB88-vdW": 0.22, "HSE06-D3(BJ)": 0.18, "ωB97M-V": 0.18, "spread": "0.07 eV (44%)"}, "vibrations": "calculated", "log10_prefactor_per_second_at_250_C": 12.4, "notes_on_the_results": {"doubts": ["Another proposed path, which might be lower, came to nothing in DFT."]}}, "other_reactions": [{"equation": "O–H* + HfCp₂Me₂ → O–Hf(C₅H₅)Me₂* + CpH", "doubts": ["Some of these results are doubtful; see the notes after them."], "r²SCAN+rVV10": {"reaction_energy_with_the_by_product_in_the_gas_eV": -0.49}, "notes_on_the_results": {"doubts": ["Its saddle is very loose, or another motion's."]}}]}}, "inhibitor_on_the_clean_surfaces": {"Cu(111)": {"cell": "0.88 nm², 64 atoms before the gas, 4×4 k-points and 510 eV", "whole_molecule": {"held_by": "1 bond between its N and the face's Cu", "shortest_distances_Å": {"its N to the face's Cu": 2.21}, "bader_charge_of_the_bound_molecule_e": 0.06, "binding_energy_eV": {"r²SCAN+rVV10": -1.18, "rev-vdW-DF2": -0.86, "optB88-vdW": -0.96, "spread": "0.32 eV (27%)"}, "vibrations": "calculated", "desorption": {"log10_prefactor_per_second_at_250_C": 17.2, "log10_rate_constant_per_second": {"r²SCAN+rVV10": [4.3, 6.8, 8.4], "rev-vdW-DF2": [8.1, 9.8, 11.0], "optB88-vdW": [6.9, 8.9, 10.2], "spread": [3.8, 3.0, 2.6]}}}, "fastest_reaction_by_r²SCAN+rVV10_at_250_C": {"equation": "aniline → NHPh* + H*, by N–H scission", "doubts": ["Some of these results are doubtful; see the notes after them."], "sort": "scission of its N–H bond", "lengths_at_its_top_Å": {"N–H, parting": 1.62}, "bader_charge_of_the_gas's_atoms_at_its_end_e": -0.78, "reaction_energy_eV": {"r²SCAN+rVV10": -0.78, "rev-vdW-DF2": -0.26, "optB88-vdW": -0.29, "spread": "0.52 eV (67%)"}, "vibrations": "calculated", "log10_prefactor_per_second_at_250_C": 12.5, "notes_on_the_results": {"doubts": ["By r²SCAN+rVV10 at 250 °C its H could return within a second, so its rate holds only if that H is carried off.", "Its reaction energy is that of a lower form of the product, to which no way was calculated."]}}, "other_reactions": [{"equation": "aniline → C₆H₆N* + H*, by C–H scission", "r²SCAN+rVV10": {"reaction_energy_eV": -0.48}}]}, "SiO₂": {"cell": "1.45 nm², 101 atoms before the gas, 1×1 k-points and 540 eV", "whole_molecule": {"held_by": "1 hydrogen bond between its N and the face's H", "shortest_distances_Å": {"its N to the face's H": 1.73}, "bader_charge_of_the_bound_molecule_e": 0.11, "binding_energy_eV": {"r²SCAN+rVV10": -1.13, "rev-vdW-DF2": -1.03, "optB88-vdW": -1.3, "HSE06-D3(BJ)": -1.16, "ωB97M-V": -1.17, "spread": "0.27 eV (24%)"}, "vibrations": "calculated", "desorption": {"log10_prefactor_per_second_at_250_C": 17.4, "log10_rate_constant_per_second": {"r²SCAN+rVV10": [5.1, 7.5, 9.0], "rev-vdW-DF2": [6.3, 8.5, 9.9], "optB88-vdW": [3.1, 5.8, 7.7], "HSE06-D3(BJ)": [4.7, 7.2, 8.8], "ωB97M-V": [4.7, 7.1, 8.7], "spread": [3.2, 2.7, 2.2]}}}, "fastest_reaction_by_r²SCAN+rVV10_at_250_C": {"equation": "OH* + aniline → NHPh* + H₂O", "doubts": ["Some of these results are doubtful; see the notes after them."], "sort": "condensation of its N–H with the face's O–H group", "lengths_at_its_top_Å": {"N–H, parting": 1.34, "O–H, parting": 1.34, "Si–N, forming": 1.85, "H–O, forming": 1.18}, "desorption_barrier_of_the_by_product_eV": {"r²SCAN+rVV10": 0.5, "rev-vdW-DF2": 0.38, "optB88-vdW": 0.46, "HSE06-D3(BJ)": 0.39, "ωB97M-V": 0.47, "spread": "0.12 eV (24%)"}, "vibrations": "calculated", "log10_prefactor_per_second_at_250_C": 11.8, "notes_on_the_results": {"doubts": ["An approximate top stands in for its transition state, so its rate is rough.", "Its top is a saddle that a separate search of ours found, and wasn't converged again here."]}}, "other_reactions": [{"equation": "aniline → NHPh* + H*, by N–H scission, opening one of the face's Si–O bonds", "r²SCAN+rVV10": {"reaction_energy_eV": -0.46}, "notes_on_the_results": {"doubts": ["At 250 °C its product mostly falls back."]}}]}}, "inhibitor_layers": {"Cu(111)": {"form": "a layer of C₆H₆N from aniline, held by N–Cu bonds (aniline → C₆H₆N* + ½ H₂)", "height_Å": 6.4, "bonds_to_the_face": {"N–Cu": {"for_each_molecule": 2.0, "mean_Å": 2.04}}, "share_of_the_face_hidden_from_above": 1.0, "widest_opening_from_above_Å": 0.1, "widest_opening_with_one_missing_Å": 1.8, "energy_of_adding_the_first_eV": {"r²SCAN+rVV10": -0.46, "rev-vdW-DF2": -0.1, "optB88-vdW": -0.18, "spread": "0.36 eV (78%)"}, "loss_by_H₂O": {"equation": "C₆H₆N* + H₂O → aniline + OH*", "doubts": ["Some of these results are doubtful; see the notes after them."], "reaction_energy_with_the_by_product_in_the_gas_eV": {"r²SCAN+rVV10": 0.24, "rev-vdW-DF2": 0.18, "optB88-vdW": 0.34, "spread": "0.16 eV (67%)"}, "the_same_with_the_product_settled_to_a_lower_form_which_the_rates_do_not_use_eV": {"r²SCAN+rVV10": 0.1, "rev-vdW-DF2": 0.03, "optB88-vdW": 0.17, "spread": "0.14 eV (140%)"}, "vibrations": "calculated", "log10_rate_per_molecule_per_second": {"r²SCAN+rVV10": [0.7, 0.9, 1.0], "rev-vdW-DF2": [-0.9, -0.4, 0.0], "optB88-vdW": [-0.5, 0.0, 0.3], "spread": [1.6, 1.3, 1.0]}, "notes_on_the_results": {"doubts": ["The layer is crowded, in that its weakest molecule gains 0.6 eV less than a lone one in r²SCAN+rVV10. Any one molecule's loss can relieve that, so a fast loss may only thin the layer."]}}, "notes_on_the_results": {"doubts": ["At 200 °C, with the inhibitor at 100 Pa and what it gives off at 0.1 Pa, this layer's free energy is about 1.2 eV a cell above that of the clean face, by r²SCAN+rVV10 and a lone molecule's thermal terms. So it would fill only with more of the inhibitor, or less of that gas."]}}, "SiO₂": {"form": "a layer of C₆H₆N from aniline, held by N–Si bonds, in place of some of the face's OH (aniline + OH* → C₆H₆N* + H₂O)", "molecules_in_the_cell": 5, "molecules_per_nm2": 3.4, "height_Å": 3.9, "bonds_to_the_face": {"N–Si": {"mean_Å": 1.7}}, "hydrogen_bonds": {"the face's O–H to its N": {"for_each_molecule": 0.2, "mean_Å": 1.78}, "its N–H to the face's O": {"for_each_molecule": 0.2, "mean_Å": 2.17}}, "share_of_the_face_hidden_from_above": 0.81, "widest_opening_from_above_Å": 3.2, "widest_opening_with_one_missing_Å": 4.3, "energy_of_adding_the_first_eV": {"r²SCAN+rVV10": 0.11, "rev-vdW-DF2": 0.12, "optB88-vdW": -0.07, "HSE06-D3(BJ)": -0.05, "ωB97M-V": 0.0, "spread": "0.19 eV (173%)"}, "notes_on_the_results": {"doubts": ["By r²SCAN+rVV10 this form wouldn't be taken up in 100 s at 100 Pa and then stay for a second, between 100 and 300 °C, so the layer may not form.", "At 200 °C, with the inhibitor at 100 Pa and what it gives off at 0.1 Pa, this layer's free energy is about 0.4 eV a cell above that of a layer of 1 molecule, by r²SCAN+rVV10 and a lone molecule's thermal terms. So it would fill only with more of the inhibitor, or less of that gas."]}}}, "precursor_on_a_full_layer": {"Cu(111)": {"note": "These take the layer as given, though r²SCAN+rVV10 doesn't show it to stay at 350 °C.", "cell": "1.48 nm², with 212 atoms in the slab and its layer, 2×2 k-points and a cutoff of 510 eV", "not_searched": ["The clean face's reaction HfCp₂Me₂ → C₁₂H₁₅Hf* + H*, by C–H scission wasn't searched here.", "The clean face's reaction HfCp₂Me₂ → Hf(C₅H₅)Me₂* + C₅H₅* wasn't searched here.", "The products of scission of its Hf–Me bond didn't keep their bonds as DFT relaxed them."], "whole_molecule": {"held_by": "no bond or hydrogen bond, going by distances", "shortest_distances_Å": {"its H to an inhibitor's H": 2.21}, "height_of_its_Hf_above_the_undisturbed_layer's_highest_heavy_atom_Å": 4.3, "bader_charge_of_the_bound_molecule_e": 0.0, "binding_energy_eV": {"r²SCAN+rVV10": -0.48, "rev-vdW-DF2": -0.45, "optB88-vdW": -0.65, "spread": "0.20 eV (42%)"}, "vibrations": "estimated", "desorption": {"log10_rate_constant_per_second": {"r²SCAN+rVV10": ["at once", "at once", "at once"], "rev-vdW-DF2": ["at once", "at once", "at once"], "optB88-vdW": [11.4, 12.6, "at once"]}}}}, "SiO₂": "It wasn't calculated, since this layer isn't shown to stay at any of these temperatures, by any of the methods."}, "precursor_on_a_layer_with_one_molecule_missing": {"Cu(111)": {"note": "These take the layer as given, though r²SCAN+rVV10 doesn't show it to stay at 350 °C.", "cell": "1.48 nm², with 199 atoms in the slab and its layer, 2×2 k-points and a cutoff of 510 eV", "not_searched": ["The clean face's reaction HfCp₂Me₂ → C₁₂H₁₅Hf* + H*, by C–H scission wasn't searched here.", "The clean face's reaction HfCp₂Me₂ → Hf(C₅H₅)Me₂* + C₅H₅* wasn't searched here.", "The products of scission of its Hf–Me bond didn't keep their bonds as DFT relaxed them."], "whole_molecule": {"held_by": "no bond or hydrogen bond, going by distances", "shortest_distances_Å": {"its H to an inhibitor's H": 2.23}, "height_of_its_Hf_above_the_undisturbed_layer's_highest_heavy_atom_Å": 3.8, "bader_charge_of_the_bound_molecule_e": -0.01, "binding_energy_eV": {"r²SCAN+rVV10": -0.56, "rev-vdW-DF2": -0.51, "optB88-vdW": -0.75, "spread": "0.24 eV (43%)"}, "vibrations": "estimated", "desorption": {"log10_rate_constant_per_second": {"r²SCAN+rVV10": [12.5, "at once", "at once"], "rev-vdW-DF2": ["at once", "at once", "at once"], "optB88-vdW": [10.2, 11.6, 12.6]}}}}, "SiO₂": "It wasn't calculated, since this layer isn't shown to stay at any of these temperatures, by any of the methods."}, "comparison": {"about": "These are calculated steps on ideal slabs, and no forecast of whether or where a film grows, even where the methods agree. A rule that we built on such steps called 22 of 50 published cases of selective deposition rightly (44%), where always saying “no selectivity” gets 25. What follows comes from the same states as the rates above. The precursor's uptake is how often an empty site gains it for at least a second. Where the bound molecule stays that long, every collision is assumed to count, less any that a calculated saddle before that state turns back. Otherwise it's the collisions times the chance of its likeliest reaction that leaves its central atom there. It has a range where a product can fall back or carry that atom off, or where the whole molecule, if it ignored its neighbours, would fill most sites but leaves within a second, as the further step that uses that state up takes a second or no time. Where r²SCAN+rVV10 has a by-product leave within that second, its calculated exit is the further step, and gives no range. By our own criterion the inhibitor stays where a lone molecule takes the layer's form within 100 s at 100 Pa, and then can't return to the gas within a second. A form that loses an H to a metal, or an acidic one to a bare metallic nitride's N or a metal's adsorbed O (whose hop to the metal is assumed), stays instead unless it's over 0.2 eV uphill in free energy, with that H adsorbed or gone as H₂ at 0.1 Pa, and always where we lack the H's energy. The layer is then taken to be complete, unless heat removes one of its molecules, or takes one over the top of a scission on a metal (other than a β hydrogen's), within a second, which may only thin it, and the precursor then has no rate. Nor has it where a form that wouldn't last crosses such a top, or loses one of two fragments other than H, sooner than it returns to the gas. Otherwise, where no form stays the surface is taken to be clean, though a few molecules may still break there, and where only another form does, whose layer wasn't calculated, the precursor has no rate. A layer is full by our own cut-off on what a further molecule gains, and a missing molecule's site is as it was before the inhibitor came. Further bonds, cross-links and reactions of a molecule's leftover ligands are left out, and only a few sorts of loss were searched. A form that has given off a by-product is assumed not to return, though on a hydroxylated oxide it might, by taking a neighbouring OH's proton.", "the_inhibitor's_fate": {"Cu(111)": {"note": "These leave out its decomposition, which has no calculated rate.", "r²SCAN+rVV10": ["stays but may not fill its layer", "stays only if its by-product can't return", "doesn't stay"], "rev-vdW-DF2": ["doesn't stay", "doesn't stay", "doesn't stay"], "optB88-vdW": ["doesn't stay", "doesn't stay", "doesn't stay"]}, "SiO₂": {"r²SCAN+rVV10": ["reacts too slowly to stay", "reacts too slowly to stay", "reacts too slowly to stay"], "rev-vdW-DF2": ["reacts too slowly to stay", "reacts too slowly to stay", "reacts too slowly to stay"], "optB88-vdW": ["reacts too slowly to stay", "reacts too slowly to stay", "reacts too slowly to stay"], "HSE06-D3(BJ)": ["reacts too slowly to stay", "reacts too slowly to stay", "reacts too slowly to stay"], "ωB97M-V": ["reacts too slowly to stay", "reacts too slowly to stay", "reacts too slowly to stay"]}}, "log10_of_the_precursor's_uptake_on_Cu(111)_over_that_on_SiO₂": {"without the inhibitor": {"r²SCAN+rVV10": ["-6.3 to -2.3", "-5.9 to -3.0", "-5.4 to -3.1"], "rev-vdW-DF2": ["-10.5 to -6.8", "-9.3 to -6.6", "-8.2 to -6.1"], "optB88-vdW": ["-9.4 to -5.5", "-8.5 to -5.6", "-7.8 to -5.6"], "spread": [4.5, 3.6, 3.0]}}, "at_250_C": {"the inhibitor": "By r²SCAN+rVV10, on Cu(111) the inhibitor stays only if its by-product can't return, and on SiO₂ it reacts too slowly to stay. On Cu(111) the layer's form lasts only if the H that it loses is carried off. On Cu(111) H₂O removes a better-held molecule of the layer in about 10^-1 s (C₆H₆N* + H₂O → aniline + OH*, +0.2 eV), which may only thin it, as it's crowded. What that leaves can differ from the calculated gap. On Cu(111) the full layer's free energy is about 1.7 eV a cell above that of the clean face, with its by-product at 0.1 Pa, so it may not fill. On Cu(111) no rate is given for the layer's loss by heat. On SiO₂ the inhibitor would react in about 10^4.9 s, so a longer dose or a slightly lower barrier would leave some of it. On SiO₂ the inhibitor's own barrier is rough, as its top is no saddle. By rev-vdW-DF2 and optB88-vdW, on Cu(111) it doesn't stay.", "without the inhibitor": "By r²SCAN+rVV10, on Cu(111) the precursor is taken up by reacting (HfCp₂Me₂ → C₁₂H₁₅Hf* + H*, by C–H scission), at about 10^-2 s⁻¹, or at very roughly 10^1 s⁻¹ if the product of another path (HfCp₂Me₂ → Hf(C₅H₅)₂Me* + Me*), which can fall back, is used up at once. On Cu(111) that holds only if the H that it loses doesn't return, which is unlikely unless it reacts further, as the step is uphill in free energy even with that H gone as H₂. On SiO₂ the precursor is taken up by reacting (O–H* + HfCp₂Me₂ → O–Hf(C₅H₅)₂Me* + CH₄), at about 10^4 s⁻¹. Its calculated uptake is at least tenfold faster on SiO₂ by all 3 methods."}}, "run_times": {"about": "Measured hours of all the calculations that this pair draws on, most of which other records share. A card is a GPU.", "programs": ["dft", "dft", "PET-MAD-S 1.6.0", "dft-python", "simple-dftd3 1.7"], "r²SCAN+rVV10": {"core_hours": 2794.45, "card_hours": 0.28}, "rev-vdW-DF2": {"core_hours": 244.56}, "optB88-vdW": {"core_hours": 272.5}, "HSE06-D3(BJ)": {"core_hours": 2.82, "card_hours": 0.15}, "ωB97M-V": {"core_hours": 7.23, "card_hours": 0.3}, "searches, and other runs": {"core_hours": 987.35, "card_hours": 0.24}}}